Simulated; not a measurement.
{"formula": "Ca7PoBr12", "space_group": "R-3", "property": "Bader charges", "method": {"name": "r²SCAN+rVV10, with Bader's analysis of the density", "program": "our DFT code", "known_error": "In our tests on over 100 crystals, our DFT code's and VASP's mean charges of an element differed by 0.01 e in the median, and by about 0.3 e at most, in perchlorates, where our DFT code's match a calculation with all the electrons."}, "notes": ["A Bader charge is not an oxidation state: in a salt it's usually smaller, and in an alloy it also counts how the atoms share the space.", "Our own script averages the atoms' charges, and gives any maximum of the density on a bond between two like atoms of a non-metal or metalloid to those atoms.", "The values leave out spin–orbit coupling.", "The remaining notes are on the crystal's structure and ground state.", "Nearly all the compounds of Po from which the hull is built are copies of like elements' compounds, so a missing competing phase is likelier than usual.", "Without spin–orbit coupling, the gap in r²SCAN+rVV10 of a compound of Pb, Bi or Po can be far wider than the real one, as it is in PbTe and Bi₂Te₃.", "With spin–orbit coupling a gap in r²SCAN+rVV10 is usually too narrow, so it needn't be nearer the real one than the gap without."], "values": {"mean_charges_e": {"Ca": 1.55, "Po": -1.36, "Br": -0.79}, "mean_basin_volumes_Å3": {"Ca": 14.0, "Po": 46.9, "Br": 43.4}}, "structure": {"cell": {"a": 15.194, "c": 10.278}, "sites": [["Ca", "3a", 0, 0, 0], ["Ca", "18f", 0.0443, 0.1862, 0.3209], ["Po", "3b", 0, 0, 0.5], ["Br", "18f", 0.0328, 0.5849, 0.1606], ["Br", "18f", 0.0426, 0.17, 0.8339]], "relaxed_in": "r²SCAN+rVV10", "starting_structure": "a guess, made by putting other elements into another crystal's structure, with its cell estimated from like compounds, by learned potentials and a fit to DFT's volumes"}, "ground_state": {"method": "r²SCAN+rVV10", "program": "our DFT code", "energy_above_hull_meV_per_atom": 34, "magnetic_order": "none"}, "notes_on_the_results": {"notes": ["The basins leave out 3% of the cell, where the density is under 0.001 electrons per bohr³."]}, "run_times": {"this_property": ["Our DFT code, r²SCAN+rVV10 single point with Bader charges (20 atoms, 4×4×4 k-mesh): 9 s on 16 vCPUs (AMD EPYC)."]}}